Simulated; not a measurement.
{"formula": "BaO", "space_group": "Fm-3m", "property": "band gap", "method": {"name": "HSE06, without phonons or spin–orbit coupling, but for the values that name the coupling", "program": "dft", "known_error": "In our tests on 150 semiconductors to which it gave 1 to 4 eV, HSE06 missed the measured gap by 0.3 eV on average, and was up to about 1 eV too narrow in ionic ones."}, "caution": "The crystal's structure or ground state is in some doubt; see the notes after the results.", "structure": {"cell": {"a": 5.518}, "sites": [["Ba", "4a", 0, 0, 0], ["O", "4b", 0.5, 0.5, 0.5]], "relaxed_in": "r²SCAN+rVV10", "starting_structure": "a calculated one from the Alexandria database"}, "values": {"band_gap_eV": 3.27, "gap_type": "direct", "valence_top_at": "X", "conduction_bottom_at": "X", "least_direct_gap_eV": 3.27, "band_gap_with_spin_orbit_eV": 3.23}, "measured": ["Measured: band gap 4.0 eV (rocksalt).", "Measured: band gap 4.2 eV (single crystal).", "Measured: smallest direct gap 3.98 eV (NaCl type, single crystal, 2 K, direct gap at X point)."], "ground_state": {"method": "r²SCAN+rVV10", "program": "dft", "energy_above_hull_meV_per_atom": 0, "band_gap_eV": 2.27, "magnetic_order": "none"}, "notes_on_the_results": {"notes": ["The gap with spin–orbit coupling is HSE06's, less the 0.04 eV that the coupling takes from the gap in r²SCAN on this structure.", "The remaining notes are on the crystal's structure and ground state.", "The crystal's relaxation moved far from the starting structure.", "The crystal's relaxation began in space group P4_2/mnm with 8 atoms in the primitive cell, and ended within 0.03 Å of the higher symmetry of space group Fm-3m."]}, "run_times": {"this_property": ["HSE06 single point with band energies (2 atoms, 6×6×6 k-mesh, bands at 1 k-point): 8 s on 16 vCPUs (AMD EPYC).", "r²SCAN single point, 2 runs (2 atoms): 3 s (6×6×6 k-mesh) and 4 s (1,024 k-points) on 4 vCPUs (AMD EPYC).", "r²SCAN single point with band energies, 3 runs (2 atoms, 6×6×6 k-mesh): from 4 s (bands at 68 k-points) to 4 s (bands at 6 k-points) on 4 vCPUs (AMD EPYC), summing to 12 s.", "r²SCAN+SOC single point with band energies (2 atoms, 6×6×6 k-mesh, with a search for the band edges over many further k-points): 6 s on 4 vCPUs (AMD EPYC).", "Together these used 3.8 vCPU-minutes.", "Of these, the runs added for a study of the band edges with spin–orbit coupling (methods run: r²SCAN, r²SCAN+SOC) used 1.7 vCPU-minutes.", "A calculation may also rest on runs that weren't added for it."]}}